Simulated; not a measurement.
{"film": "amorphous In–Zn oxide (In:Zn = 1:1)", "defect": "an oxygen vacancy", "method": "Plane-wave PAW DFT in VASP 6.6.1, with the potentials In_d, Ga_d_GW, Zn, O and H, at 450 eV, in a periodic amorphous cell of about 72 metal atoms, made self-consistent at the one k-point (¼, ¼, ¼). Each run begins with a rough one in PBEsol, which in a charged cell gives a BRMIX warning, as it starts from neutral atoms. Every run is a single point at a structure that r²SCAN relaxed in our DFT code, in a cell that a learned potential had quenched. A defect's structure is a minimum from a search about one site. It needn't be the lowest there, nor its charge the stable one. The cell has one defect for about 100 O, and a uniform background cancels any charge. Its O are matched to the perfect film's by the least movement, which also names any vacant site, and a distance from the defect is from the nearest of that site and its H. The O K edge is the absorption of X-rays by one O's 1s electron, in the dipole approximation, as the mean of three polarisations. The cell is made self-consistent, without spin, with a whole 1s electron or half of one taken from that O and from the cell, in the meta-GGA r²SCAN or LAK. With that density held, the empty levels are found at four special k-points. A line's energy is its level, plus the cost in total energy of the whole hole in the same functional, plus one constant for each method, which puts crystalline ZnO's highest peak at 537.6 eV, the median of seven published spectra, which span 1.1 eV. Lines are Gaussians, 1 eV wide at half height, and there are no vibrations or excitations of a second electron. Everything is for 528 to 548 eV. The edge is where the cross-section first reaches 0.25 Mb, the mean energy is weighted by it, and a peak is a maximum that stands out by 3% of the highest. An initial-state shift is the depth of r²SCAN's 1s level with no hole, less the mean in the perfect cell. For that, the levels of the half of the atoms that lie furthest from the defect are aligned with the perfect cell's. The O is the hydroxyl's, or at a vacancy the one within 4 Å whose level the vacancy changes most, up or down. It's compared with the O at the same site of the perfect film. A film's spectrum would be the mean over all its O. The initial-state shifts aren't corrected for the charged defect's periodic images or background. In, Ga and Zn count as bonded to O within 2.65, 2.35 and 2.5 Å, and to H within 2.45, 2.2 and 2.25, and H to O within 1.3.", "film's_making": "The film is modelled by 7 cubic, periodic and stoichiometric cells of 162 atoms, with no surface and no hydrogen of their own. A learned potential cooled each from a melt, at 10 K/ps from 1,900 to 700 K, at no pressure. 5 more of this film's cells were dropped for beginning to crystallise. r²SCAN relaxed the cells to zero pressure, though a cube keeps a shear stress of about 1 GPa, and aged them: it put a vacancy (neutral, and +2) or a proton at each O, or a hydride beside each metal atom, relaxed, undid that and relaxed again, and kept any form that was over 0.04 eV lower with no O–O or metal–metal bond. A wider search can still find lower ones. A sputtered or ALD film isn't made so, and its structure may differ.", "known_errors": "At three sites in r²SCAN with a whole hole, a 3×3×3 mesh in place of the four k-points changed the cross-section by 1% on average, and moved the edge and peaks by at most 0.1 eV, though a faint peak can come or go. No larger cell was tried, and no second code has repeated a spectrum.", "lab_check": "Six measured peaks of crystalline β-Ga₂O₃, In₂O₃ and Mg(OH)₂ were compared with our nearest ones. On the scale that we had fixed beforehand, from the highest peaks of ZnO and MgO, r²SCAN's with a whole hole were 1.0 eV off on average, or 30% of the peaks' spacing, which misses our bar of 15%. That matched different peaks of MgO, so after seeing the spectra we set the scale here on ZnO alone. On it the miss is 0.5 eV (15%) with a whole hole in either functional, which is no fresh test. Half a hole does as well on the oxides, but gives no separate first peak in the hydroxide. The heights weren't checked, and we found no measured spectrum of a film like these or of a defect.", "series": "O K edges: oxygen vacancies in amorphous In–Zn oxide (In:Zn = 1:1)", "cell": {"name": "cell 3, site 153, from a later search", "atoms_with_no_defect": "In36 Zn36 O90", "side_Å": 12.68, "film's_density_g/cm³": 6.32}, "charge": "+2", "metals_about_the_vacant_site_in_the_perfect_film": "In3Zn", "atoms_within_4_Å_of_the_defect_or_described_below,_by_their_numbers_in_this_cell,_xyz_in_Å": "the vacant site: 0.00 0.00 0.00; O 110: -1.02 1.63 0.08; In 9: 0.02 0.72 -1.87; O 99: 1.83 -0.17 -1.10; Zn 52: 1.78 -1.06 0.79; In 22: 0.41 1.70 1.57; O 74: 0.79 -0.24 2.27; In 14: -1.27 -2.12 -0.18; O 101: -0.91 -1.23 -2.08; O 119: 0.75 -2.69 0.29; O 107: -2.95 -0.85 -0.19; O 124: 2.31 2.17 0.80; O 148: -2.20 1.27 -2.21; O 157: 0.70 2.87 -1.83; In 25: -3.29 1.26 -0.23; O 113: -1.45 -2.73 1.90; Zn 53: -2.79 -0.57 -2.38; In 26: 3.69 0.70 -0.32; In 8: -0.91 3.62 -0.76; O 106: 3.70 -0.92 1.03", "O": "atom 119", "is": "the most changed O within 4 Å", "neighbours_(and_how_many_O_each_metal_has)": "Zn at 1.99 Å (4 O), In at 2.13 Å (5 O), In at 2.14 Å (5 O), In at 2.15 Å (5 O)", "from_the_defect_Å": 2.81, "in_the_perfect_film": "Zn at 1.94 Å (5 O), In at 2.09 Å (5 O), In at 2.19 Å (6 O), In at 2.19 Å (6 O)", "moved_from_there_Å": 0.06, "initial-state_shift_in_r²SCAN_eV": 0.87, "of_which_the_change_from_the_perfect_film_eV": 0.56, "absorption_in_the_perfect_film": {"cross-section_in_Mb_at_every_0.5_eV_from_528_eV": {"r²SCAN, whole hole": "0.00 0.00 0.00 0.00 0.00 0.01 0.02 0.06 0.16 0.33 0.53 0.74 0.93 0.99 0.94 0.87 0.86 0.92 1.10 1.13 0.90 0.77 0.68 0.55 0.51 0.53 0.51 0.45 0.37 0.29 0.22 0.20 0.21 0.20 0.22 0.23 0.25 0.28 0.30 0.29 0.27", "r²SCAN, half a hole": "0.00 0.00 0.00 0.00 0.01 0.02 0.06 0.11 0.21 0.33 0.47 0.66 0.87 0.96 0.95 0.91 0.89 1.04 1.28 1.25 1.18 1.14 0.91 0.74 0.74 0.74 0.71 0.63 0.48 0.34 0.28 0.27 0.25 0.26 0.27 0.28 0.31 0.33 0.31 0.28 0.29", "LAK, whole hole": "0.00 0.00 0.00 0.00 0.00 0.01 0.02 0.06 0.16 0.32 0.50 0.72 0.92 1.00 0.96 0.87 0.85 0.91 1.08 1.10 0.85 0.71 0.64 0.53 0.48 0.50 0.50 0.44 0.36 0.29 0.22 0.19 0.20 0.20 0.21 0.23 0.25 0.28 0.30 0.29 0.27"}, "peaks_in_eV_(and_Mb)": {"r²SCAN, whole hole": "534.5 (0.99), 537.3 (1.16)", "r²SCAN, half a hole": "534.6 (0.97), 537.2 (1.31), 546.5 (0.33)", "LAK, whole hole": "534.5 (1.01), 537.3 (1.13)"}, "edge_eV": {"r²SCAN, whole hole": 532.29, "r²SCAN, half a hole": 532.17, "LAK, whole hole": 532.3}, "mean_energy_eV": {"r²SCAN, whole hole": 538.18, "r²SCAN, half a hole": 538.44, "LAK, whole hole": 538.17}}, "absorption_with_the_defect": {"cross-section_in_Mb_at_every_0.5_eV_from_528_eV": {"r²SCAN, whole hole": "0.00 0.00 0.00 0.00 0.00 0.00 0.02 0.07 0.19 0.45 0.83 1.03 0.92 0.77 0.87 0.99 0.96 0.89 0.82 0.77 0.71 0.61 0.57 0.55 0.51 0.51 0.52 0.50 0.44 0.35 0.31 0.28 0.26 0.25 0.24 0.24 0.25 0.27 0.30 0.32 0.31", "r²SCAN, half a hole": "0.00 0.00 0.00 0.00 0.00 0.02 0.06 0.13 0.26 0.49 0.79 0.99 0.91 0.78 0.87 1.04 1.11 1.11 1.06 0.99 0.87 0.80 0.77 0.70 0.67 0.68 0.69 0.64 0.53 0.45 0.38 0.34 0.31 0.29 0.28 0.29 0.30 0.32 0.34 0.34 0.31", "LAK, whole hole": "0.00 0.00 0.00 0.00 0.00 0.01 0.03 0.08 0.21 0.48 0.85 0.99 0.87 0.74 0.88 1.01 0.95 0.87 0.79 0.74 0.68 0.58 0.54 0.53 0.49 0.48 0.49 0.48 0.42 0.33 0.29 0.26 0.25 0.24 0.23 0.24 0.25 0.27 0.30 0.32 0.31"}, "peaks_in_eV_(and_Mb)": {"r²SCAN, whole hole": "533.5 (1.03), 535.6 (1.00)", "r²SCAN, half a hole": "533.6 (0.99), 536.2 (1.12)", "LAK, whole hole": "533.4 (0.99), 535.5 (1.01)"}, "edge_eV": {"r²SCAN, whole hole": 532.16, "r²SCAN, half a hole": 531.97, "LAK, whole hole": 532.11}, "mean_energy_eV": {"r²SCAN, whole hole": 538.17, "r²SCAN, half a hole": 538.35, "LAK, whole hole": 538.13}}, "change_from_the_perfect_film_eV": {"edge": {"r²SCAN, whole hole": -0.14, "r²SCAN, half a hole": -0.21, "LAK, whole hole": -0.19}, "mean energy": {"r²SCAN, whole hole": -0.01, "r²SCAN, half a hole": -0.09, "LAK, whole hole": -0.03}}, "run_times": ["r²SCAN ground state, with core levels and field gradients, in VASP, 2 runs (161 to 162 atoms): 630 to 647 s each on 16 vCPUs (AMD EPYC, Intel Xeon).", "r²SCAN single point with a core hole, and its absorption at that density, in VASP, 2 runs (161 to 162 atoms): 1,194 to 1,974 s each on 16 vCPUs (AMD EPYC, Intel Xeon).", "r²SCAN single point with half a core hole, and its absorption at that density, in VASP, 2 runs (161 to 162 atoms): 1,891 to 2,824 s each on 16 vCPUs (AMD EPYC).", "LAK single point with a core hole, and its absorption at that density, in VASP, 2 runs (161 to 162 atoms): 1,287 to 2,031 s each on 16 vCPUs (AMD EPYC, Intel Xeon).", "LAK ground state, with core levels and field gradients, in VASP, 2 runs (161 to 162 atoms): 721 to 942 s each on 16 vCPUs (Intel Xeon)."]}